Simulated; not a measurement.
{"material": "MgAl₂S₄ on HfNBr", "family": "stacked monolayers of unlike semiconductors", "design": {"first": "HfNBr", "second": "MgAl2S4"}, "what": "The band offsets of one monolayer on another. The barrier for an electron is the second sheet's conduction edge less the first's, and for a hole the first's valence edge less the second's. Where a sheet's two faces are of different elements, the one named last faces the other sheet. A polar sheet's free structure may be given either way up. No sheet's stability was tested. Structures are Cartesian, in Å.", "method": "The programs are VASP 6.6.1 (our patched build r9) and our DFT code, both without spin polarisation. Each free sheet is relaxed in r²SCAN+rVV10 in VASP, within its structure type, after a rough relaxation in PBEsol. Its band edges against the vacuum are from HSE06 in VASP, plus a shift by spin–orbit coupling. Its r²SCAN edges, which are given for comparison, are also VASP's, without the coupling. For HfNBr, the spin–orbit shift is from r²SCAN in VASP. For MgAl₂S₄, the spin–orbit shift is from r²SCAN in VASP. A slightly strained common cell gives the spacing, the binding and the dipole that joining makes, which is added to the offsets. The stack is relaxed in r²SCAN+rVV10 in VASP, with no dipole correction, and then in our DFT code, with a dipole correction, to forces of 0.03 eV/Å. Its binding and dipole are from single points in r²SCAN+rVV10 in our DFT code, with a dipole correction and without spin–orbit coupling. The common cell stands for a twisted or incommensurate stack, on which the spacing and binding depend. The sheets' mixing of states and screening of each other are left out, as are excitons, and an alloy is one ordered cell. The check against measurements used only VASP, with spin–orbit shifts from r²SCAN, so the steps in our DFT code are untested against measurement.", "check_against_measurements": {"summary": "No barrier for electrons was scored against a measurement in this family. Five between dichalcogenides of Mo, W or Pt were missed by 0.07 eV on average (Baranowski 2017, Li 2021, Catanzaro 2023, Zhao 2024, Zhang 2025). The one that was found for another sheet, from MoS₂ into BN, is converted from two measurements for holes that disagree (Xing 2020, Huberich 2026), and the calculation is 1.3 eV under their mean. The barrier for holes failed its check, mostly through doubtful measurements that it missed by up to 2.8 eV, as from WSe₂ into SnS₂ (Zribi 2019). It was 0.4 to 0.5 eV too small into BN from three dichalcogenides (Ulstrup 2019, Sushko 2020, Magorrian 2022), and 0.4 too large from MoSe₂ into PbI₂ (Xiao 2020). From WS₂ into GaS it is 0.97 eV, against 0.58 for stoichiometric GaS and 0.92 for a sulphur-poor film (Lu 2021). The least change below is a guess from those misses. No binding energy was checked.", "properties": {"barrier for electrons": {"bar": "unchecked", "least_change_taken_as_resolved": "0.6 eV"}}, "failed": {"barrier for holes": "an error in a change of 1.12 eV, against a bar of 0.35 and 1.07 for predicting no change, mostly through three doubtful measurements among nine"}}, "first": {"name": "HfNBr", "formula": "HfNBr", "structure_type": "like β-ZrNCl", "edges_against_the_facing_vacuum_eV": {"r2SCAN": {"valence": -6.532, "conduction": -4.19}, "HSE06": {"valence": -6.974, "conduction": -3.95}, "HSE06_with_spin_orbit_shift": {"valence": -6.949, "conduction": -3.977}}, "edges_in_this_cell's_zone": ["0.17 Å⁻¹ from Γ", "K"], "gap_eV": 2.972, "least_direct_gap_eV": 3.448, "vacuum_rise_from_far_to_facing_side_eV": 0.0, "before_relaxing": {"symbols": ["Br", "Hf", "N", "N", "Hf", "Br"], "cell": [[3.62, 0.0, 0.0], [-1.81, 3.135012, 0.0], [0.0, 0.0, 20.620879]], "positions": [[1.81, 1.045004, 7.0], [0.0, 0.0, 9.010439], [-0.0, 2.090008, 9.460439], [0.0, 0.0, 11.160439], [-0.0, 2.090008, 11.610439], [1.81, 1.045004, 13.620879]]}, "relaxed": {"symbols": ["Br", "Hf", "N", "N", "Hf", "Br"], "cell": [[3.603052, 0.0, 0.0], [-1.801526, 3.120334, 0.0], [0.0, 0.0, 20.526347]], "positions": [[1.801526, 1.040111, 7.0], [0.0, -0.0, 8.972012], [0.0, 2.080223, 9.402258], [0.0, -0.0, 11.124088], [0.0, 2.080223, 11.554334], [1.801526, 1.040111, 13.526347]]}}, "second": {"name": "MgAl2S4", "formula": "MgAl2S4", "structure_type": "octahedra between two planes of tetrahedra", "edges_against_the_facing_vacuum_eV": {"r2SCAN": {"valence": -5.553, "conduction": -3.004}, "HSE06": {"valence": -5.929, "conduction": -2.881}, "HSE06_with_spin_orbit_shift": {"valence": -5.899, "conduction": -2.881}}, "edges_in_this_cell's_zone": ["Γ", "M"], "gap_eV": 3.018, "least_direct_gap_eV": 3.237, "vacuum_rise_from_far_to_facing_side_eV": -0.0, "before_relaxing": {"symbols": ["Mg", "S", "Al", "S", "Al", "S", "S"], "cell": [[3.715232, 0.0, 0.0], [-1.857616, 3.217485, 0.0], [0.0, 0.0, 23.038373]], "positions": [[0.0, 0.0, 11.519186], [-0.0, 2.14499, 10.138035], [-0.0, 2.14499, 7.967679], [1.857616, 1.072495, 12.900337], [1.857616, 1.072495, 15.070693], [0.0, 0.0, 7.0], [0.0, 0.0, 16.038372]]}, "relaxed": {"symbols": ["Mg", "S", "Al", "S", "Al", "S", "S"], "cell": [[3.6778, 0.0, 0.0], [-1.8389, 3.185068, 0.0], [0.0, 0.0, 22.991426]], "positions": [[0.0, 0.0, 11.495713], [-0.0, 2.123379, 10.111002], [-0.0, 2.123379, 7.956874], [1.8389, 1.061689, 12.880424], [1.8389, 1.061689, 15.034552], [0.0, 0.0, 7.0], [0.0, 0.0, 15.991426]]}}, "alignment": "type II, with electrons in HfNBr and holes in MgAl₂S₄, 1.91 eV apart", "barriers_from_first_into_second_eV": {"electron": 1.106, "hole": -1.06}, "stack": {"principal_strains": [[0.0104, 0.0104], [-0.0101, -0.0101]], "spacing_A": 3.496, "rigid_binding_meV_per_A2": 12.7, "rise_of_second_sheet_by_the_dipole_eV": 0.01, "before_relaxing": {"symbols": ["Br", "Hf", "N", "N", "Hf", "Br", "Br", "Hf", "N", "N", "Hf", "Br", "Br", "Hf", "N", "N", "Hf", "Br", "Br", "Hf", "N", "N", "Hf", "Br", "Br", "Hf", "N", "N", "Hf", "Br", "Br", "Hf", "N", "N", "Hf", "Br", "Br", "Hf", "N", "N", "Hf", "Br", "Mg", "S", "Al", "S", "Al", "S", "S", "Mg", "S", "Al", "S", "Al", "S", "S", "Mg", "S", "Al", "S", "Al", "S", "S", "Mg", "S", "Al", "S", "Al", "S", "S", "Mg", "S", "Al", "S", "Al", "S", "S", "Mg", "S", "Al", "S", "Al", "S", "S", "Mg", "S", "Al", "S", "Al", "S", "S"], "cell": [[9.632169, 0.0, 0.0], [4.816084, 8.341703, 0.0], [0.0, 0.0, 32.892773]], "positions": [[10.320181, 7.547255, 7.0], [11.696205, 5.958359, 8.972012], [9.632168, 5.561135, 9.402258], [11.696205, 5.958359, 11.124088], [9.632168, 5.561135, 11.554334], [10.320181, 7.547255, 13.526347], [7.568133, 5.163912, 7.0], [8.944156, 3.575016, 8.972012], [6.88012, 3.177792, 9.402258], [8.944156, 3.575016, 11.124088], [6.88012, 3.177792, 11.554334], [7.568133, 5.163912, 13.526347], [4.816085, 2.780568, 7.0], [6.192108, 1.191672, 8.972012], [4.128072, 0.794448, 9.402258], [6.192108, 1.191672, 11.124088], [4.128072, 0.794448, 11.554334], [4.816085, 2.780568, 13.526347], [2.064036, 0.397224, 7.0], [8.256144, 7.150031, 8.972012], [6.192108, 6.752807, 9.402258], [8.256144, 7.150031, 11.124088], [6.192108, 6.752807, 11.554334], [2.064036, 0.397224, 13.526347], [4.128073, 6.355583, 7.0], [5.504096, 4.766687, 8.972012], [3.44006, 4.369463, 9.402258], [5.504096, 4.766687, 11.124088], [3.44006, 4.369463, 11.554334], [4.128073, 6.355583, 13.526347], [11.008193, 3.97224, 7.0], [2.752048, 2.383344, 8.972012], [10.32018, 1.98612, 9.402258], [2.752048, 2.383344, 11.124088], [10.32018, 1.98612, 11.554334], [11.008193, 3.97224, 13.526347], [8.256145, 1.588896, 7.0], [0.0, 0.0, 8.972012], [12.384216, 7.944479, 9.402258], [0.0, 0.0, 11.124088], [12.384216, 7.944479, 11.554334], [8.256145, 1.588896, 13.526347], [11.318193, 7.320031, 21.39706], [12.006205, 5.333911, 22.781771], [12.006205, 5.333911, 24.935899], [9.942168, 5.731136, 20.012349], [9.942168, 5.731136, 17.858221], [11.318193, 7.320031, 25.892773], [11.318193, 7.320031, 16.901347], [7.878132, 6.128359, 21.39706], [8.566145, 4.142239, 22.781771], [8.566145, 4.142239, 24.935899], [6.502108, 4.539464, 20.012349], [6.502108, 4.539464, 17.858221], [7.878132, 6.128359, 25.892773], [7.878132, 6.128359, 16.901347], [10.630181, 3.745016, 21.39706], [1.686024, 1.758896, 22.781771], [1.686024, 1.758896, 24.935899], [9.254156, 2.15612, 20.012349], [9.254156, 2.15612, 17.858221], [10.630181, 3.745016, 25.892773], [10.630181, 3.745016, 16.901347], [4.438072, 4.936687, 21.39706], [5.126084, 2.950567, 22.781771], [5.126084, 2.950567, 24.935899], [3.062048, 3.347792, 20.012349], [3.062048, 3.347792, 17.858221], [4.438072, 4.936687, 25.892773], [4.438072, 4.936687, 16.901347], [7.19012, 2.553344, 21.39706], [7.878133, 0.567224, 22.781771], [7.878133, 0.567224, 24.935899], [5.814096, 0.964448, 20.012349], [5.814096, 0.964448, 17.858221], [7.19012, 2.553344, 25.892773], [7.19012, 2.553344, 16.901347], [3.75006, 1.361672, 21.39706], [9.254157, 7.717255, 22.781771], [9.254157, 7.717255, 24.935899], [7.19012, 8.114479, 20.012349], [7.19012, 8.114479, 17.858221], [3.75006, 1.361672, 25.892773], [3.75006, 1.361672, 16.901347], [0.31, 0.17, 21.39706], [5.814096, 6.525583, 22.781771], [5.814096, 6.525583, 24.935899], [13.382229, 6.922808, 20.012349], [13.382229, 6.922808, 17.858221], [0.31, 0.17, 25.892773], [0.31, 0.17, 16.901347]]}, "relaxed": {"symbols": ["Br", "Hf", "N", "N", "Hf", "Br", "Br", "Hf", "N", "N", "Hf", "Br", "Br", "Hf", "N", "N", "Hf", "Br", "Br", "Hf", "N", "N", "Hf", "Br", "Br", "Hf", "N", "N", "Hf", "Br", "Br", "Hf", "N", "N", "Hf", "Br", "Br", "Hf", "N", "N", "Hf", "Br", "Mg", "S", "Al", "S", "Al", "S", "S", "Mg", "S", "Al", "S", "Al", "S", "S", "Mg", "S", "Al", "S", "Al", "S", "S", "Mg", "S", "Al", "S", "Al", "S", "S", "Mg", "S", "Al", "S", "Al", "S", "S", "Mg", "S", "Al", "S", "Al", "S", "S", "Mg", "S", "Al", "S", "Al", "S", "S"], "cell": [[9.632169, 0.0, 0.0], [4.816084, 8.341703, 0.0], [0.0, 0.0, 33.181644]], "positions": [[10.302364, 7.605188, 7.095276], [11.678153, 6.017441, 9.056504], [9.613776, 5.618667, 9.476097], [11.678304, 6.019596, 11.190086], [9.613575, 5.61877, 11.60811], [10.290792, 7.607279, 13.570532], [7.54944, 5.221775, 7.095089], [8.925578, 3.632021, 9.056539], [6.860994, 3.23635, 9.477439], [8.925936, 3.630969, 11.190059], [6.861499, 3.235929, 11.612359], [7.54599, 5.209778, 13.56678], [4.797478, 2.837981, 7.095632], [6.173752, 1.249893, 9.058219], [4.110656, 0.850674, 9.477872], [6.17414, 1.250302, 11.193628], [4.109935, 0.850961, 11.613543], [4.799799, 2.839708, 13.581635], [2.046091, 0.454587, 7.095181], [8.23698, 7.207645, 9.05694], [6.172785, 6.809717, 9.476985], [8.235342, 7.206653, 11.191121], [6.172765, 6.81005, 11.611639], [2.049124, 0.453671, 13.579186], [4.109416, 6.413301, 7.095035], [5.484752, 4.824188, 9.057472], [3.420146, 4.427241, 9.47706], [5.483185, 4.824578, 11.192237], [3.42063, 4.427897, 11.611347], [4.105709, 6.420063, 13.578393], [10.989766, 4.029797, 7.094963], [2.734894, 2.440348, 9.057472], [10.303268, 2.043732, 9.476634], [2.736051, 2.439605, 11.192095], [10.303126, 2.043546, 11.610191], [10.995945, 4.036272, 13.558094], [8.237809, 1.647239, 7.095251], [-0.017868, 0.057757, 9.056777], [12.366776, 8.004098, 9.477177], [-0.01674, 0.057639, 11.191145], [12.366852, 8.003357, 11.612015], [8.244973, 1.643265, 13.574546], [11.335519, 7.271657, 21.588834], [12.022433, 5.284074, 22.981182], [12.022218, 5.284495, 25.134631], [9.958453, 5.68291, 20.204185], [9.959837, 5.684285, 18.051863], [11.333886, 7.270464, 26.110497], [11.340384, 7.266421, 17.071908], [7.893051, 6.080539, 21.589672], [8.581283, 4.092616, 22.981111], [8.582023, 4.092601, 25.134576], [6.518701, 4.491073, 20.195536], [6.517862, 4.492421, 18.041907], [7.894253, 6.078991, 26.110187], [7.898142, 6.086327, 17.077223], [10.646018, 3.69388, 21.589143], [1.702172, 1.708983, 22.981784], [1.701877, 1.709625, 25.135416], [9.26646, 2.103788, 20.198869], [9.262207, 2.101206, 18.04562], [10.645925, 3.695769, 26.110355], [10.640828, 3.692364, 17.088837], [4.454528, 4.886857, 21.588851], [5.14139, 2.90062, 22.981166], [5.142008, 2.901077, 25.134979], [3.079722, 3.297822, 20.196298], [3.081146, 3.295041, 18.042642], [4.454127, 4.887178, 26.110325], [4.455012, 4.883159, 17.061764], [7.203882, 2.503742, 21.588396], [7.893479, 0.518089, 22.981597], [7.893777, 0.517553, 25.135286], [5.829149, 0.914478, 20.191645], [5.829115, 0.914875, 18.03738], [7.205913, 2.503786, 26.11045], [7.201845, 2.507978, 17.063906], [3.766241, 1.312046, 21.587939], [9.270446, 7.668812, 22.981316], [9.26993, 7.66832, 25.13492], [7.204041, 8.068119, 20.195166], [7.203394, 8.07117, 18.041412], [3.765937, 1.312529, 26.11086], [3.765553, 1.311235, 17.057582], [0.325353, 0.119926, 21.590285], [5.829726, 6.476254, 22.98179], [5.83015, 6.476274, 25.135497], [13.400359, 6.871693, 20.195607], [13.402915, 6.869799, 18.041823], [0.325735, 0.12057, 26.110603], [0.322524, 0.120211, 17.059893]]}}, "run_times": ["relaxation in r²SCAN+rVV10, in our DFT code (91 atoms): 301 s on 16 vCPUs (Intel Xeon).", "single point in r²SCAN+rVV10, in our DFT code (91 atoms): 46 s on 16 vCPUs (AMD EPYC).", "single point in r²SCAN+rVV10, in our DFT code, 2 runs (42 to 49 atoms): 31 to 110 s each on 8 vCPUs (AMD EPYC, Intel Xeon)."]}